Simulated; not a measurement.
{"formula": "Li2ZrF6", "space_group": "P-31m", "property": "the optical frequencies, with the atoms that move in each", "method": {"name": "lattice dynamics at Γ, starting from the crystal as relaxed in vdW-DF2", "program": "VASP 6.6.1", "run_in": "vdW-DF2", "as_run": ["VASP calculated the vibrations at Γ from displacements in vdW-DF2, for the relaxed crystal."], "in_general": "The harmonic frequencies at the zone centre of the primitive cell are calculated in the ground state's own method and magnetic order, for a metal or an insulator. They leave out the longitudinal shift, anharmonicity and the rest of the zone, so they can't show that a crystal is stable. Against 15 or more crystals' measurements, r²SCAN's and HSE06's highest frequency was typically 2 or 3% off, more if soft. Our DFT code gives the force constants, or VASP the forces on displaced atoms, from which our own scripts take them. The scripts impose the crystal's symmetry and the acoustic sum rule, and find the modes."}, "notes": ["VASP calculated the vibrations at Γ from displacements in vdW-DF2, for the relaxed crystal."], "structure": {"cell": {"a": 5.048, "c": 4.726}, "sites": [["Li", "2c", "1/3", "2/3", 0], ["Zr", "1b", 0, 0, 0.5], ["F", "6k", 0.3302, 0, 0.2431]], "relaxed_in": "vdW-DF2", "starting_structure": "a measured one from the Crystallography Open Database"}, "values": {"lowest_optical_vibration_at_Γ_in_cm⁻¹": 161, "highest_vibration_at_Γ_without_the_longitudinal_shift_in_cm⁻¹": 547}, "notes_on_the_results": {"notes": ["Optical vibrations at Γ in cm⁻¹, each with the element that has the largest share of its kinetic energy: 161 (×2, 100% F), 169 (68% F), 176 (×2, 76% F), 203 (91% F), 233 (×2, 93% F), 240 (×2, 100% F), 247 (91% Li), 262 (100% F), 285 (×2, 91% Li), 291 (100% F), 308 (74% Li), 358 (×2, 87% Li), 427 (×2, 72% F), 456 (×2, 88% F), 470 (55% F), 547 (100% F). In a polar crystal these are the transverse frequencies.", "Each element's frequency in cm⁻¹, if one of its atoms moved in every primitive cell, all in step, with the other atoms held, as a root mean square over sites and directions: Li 316, Zr 253 and F 302. The root mean square of all the frequencies at Γ, with the three acoustic ones as zero, is 300 cm⁻¹."]}, "run_times": {"this_calculation": ["VASP, vdW-DF2 forces in one displaced cell for Γ phonons, 8 runs (9 atoms, 96 k-points): 52 s to 1.7 min each on 16 vCPUs, summing to 10 min."]}}